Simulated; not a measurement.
{"formula": "Cs2LiPO4", "space_group": "Cmc2_1", "property": "lattice thermal conductivity", "of": {"temperature_K": 300}, "method": {"name": "the phonons' Boltzmann equation with three-phonon, four-phonon and isotope scattering, and wave-like tunnelling between branches, on forces from r²SCAN", "program": "The DFT code, phono3py 4.13 and FourPhonon 1.3, with our own scripts for the force constants", "known_error": "In our test of r²SCAN near 300 K on 7 crystals with such strongly damped phonons, it was typically a factor of 1.4 from the measured value, and mostly too low."}, "notes": ["The crystal is taken as perfectly ordered, and any mixing of its elements on one kind of site, as in a solid solution, would usually lower the conductivity, and greatly if their masses differ widely.", "The conductivity is a mean over directions, for the perfect lattice as it is at 0 K, whether or not that survives to this temperature.", "The force constants were fitted to the forces in 86 randomly displaced supercells, with Born charges found by perturbation theory with r²SCAN.", "The strongest bonds set the cubic forces' share, which says little of a loosely held atom.", "The carriers' medians are weighted by the heat that each mode carries, and that of the free path needn't be the product of the other two. These medians follow whichever modes still carry the heat, so more scattering can raise them.", "The carriers' speed along a direction is only its part that way, and the figures that name no direction are of the mean.", "Branches are counted from the lowest at each wavevector.", "The phonons' mesh has 630 wavevectors, and a listed mode's share of the heat is that of all its equivalent wavevectors together. The modes nearest Γ also stand for the longer waves that the mesh misses, so their shares, and those of the lowest frequencies, depend on the mesh. The four-phonon rates are sampled at random, so the lifetime and share of a mode that is scattered mostly that way can be far off.", "Tunnelling between branches is in the conductivity, and is left out of the shares of the heat and of the medians.", "An element's sites are numbered in the order in which the structure lists them.", "Wavevectors q are in the reciprocal axes of the conventional cell. After ≡ comes the shortest equivalent one.", "The remaining notes are on the crystal's structure and ground state.", "The gap in r²SCAN is typically 20 to 30% too narrow, by our tests."], "caution": "Some of these results are doubtful; see the notes after them.", "structure": {"cell": {"a": 5.831, "b": 12.094, "c": 8.043}, "sites": [["Cs", "4a", 0, 0.0746, 0], ["Cs", "4a", 0, 0.3962, 0.1411], ["Li", "4a", 0, 0.209, 0.4114], ["P", "4a", 0, 0.2957, 0.697], ["O", "4a", 0, 0.1705, 0.6522], ["O", "4a", 0, 0.358, 0.5282], ["O", "8b", 0.2177, 0.3253, 0.7976]], "relaxed_in": "r²SCAN", "starting_structure": "a calculated one from the Open Quantum Materials Database"}, "values": {"conductivity_W_per_m_K": 1.2, "conductivity_by_axis_W_per_m_K": {"a": 1.8, "b": 0.65, "c": 1.1}, "isotopically_pure_conductivity_W_per_m_K": 1.2, "conductivity_in_100_nm_grains_W_per_m_K": 0.96, "conductivity_by_axis_within_one_100_nm_grain_W_per_m_K": {"a": 1.5, "b": 0.54, "c": 0.89}, "frequency_below_which_heat_is_carried_in_100_nm_grains_cm-1": {"50%": 36, "90%": 160}, "percent_of_heat_by_the_lowest_three_branches_in_100_nm_grains": 64, "lattice_thermal_diffusivity_mm2_per_s": 0.67, "isochoric_heat_capacity_MJ_per_m3_K": 1.73, "heat_carriers": {"median_free_path_nm": 16, "median_speed_km_per_s": 1.9, "median_lifetime_ps": 7.9, "percent_of_heat_capacity_that_carries_half_the_heat": 0.95}, "heat_carriers_along_the_best_direction": {"median_speed_km_per_s": 1.6, "median_lifetime_ps": 7.2, "percent_of_heat_capacity_that_carries_half_the_heat": 0.7}, "heat_carriers_along_the_worst_direction": {"median_speed_km_per_s": 1.4, "median_lifetime_ps": 9.1, "percent_of_heat_capacity_that_carries_half_the_heat": 0.29}, "frequency_below_which_heat_is_carried_cm-1": {"50%": 33, "90%": 143}, "percent_of_heat_by_frequency_cm-1": {"0 to 20": 21, "20 to 40": 42, "40 to 60": 10, "60 to 80": 7, "80 to 100": 5, "100 to 120": 1, "120 to 140": 4, "140 to 160": 2, "160 to 180": 2, "180 to 200": 2, "over 200": 4}, "percent_of_heat_by_branch": {"1": 28, "2": 23, "3": 19, "4": 2, "5": 1, "6": 1, "7 to 48": 26}, "modes_that_carry_the_most_heat": [{"branch": 2, "at": "q = (0, 0, 1/7)", "equivalent_wavevectors": 2, "frequency_cm-1": 12, "speed_km_per_s": 2.0, "lifetime_ps": 85, "percent_of_heat": 3.0}, {"branch": 3, "at": "q = (1/9, 1/5, 1/7)", "equivalent_wavevectors": 8, "frequency_cm-1": 35, "speed_km_per_s": 3.1, "lifetime_ps": 9.8, "percent_of_heat": 2.6}, {"branch": 3, "at": "q = (1/9, 1/5, 0)", "equivalent_wavevectors": 4, "frequency_cm-1": 32, "speed_km_per_s": 3.6, "lifetime_ps": 13, "percent_of_heat": 2.6}, {"branch": 2, "at": "q = (1/9, 0, 0)", "equivalent_wavevectors": 2, "frequency_cm-1": 14, "speed_km_per_s": 2.1, "lifetime_ps": 55, "percent_of_heat": 2.3}, {"branch": 3, "at": "q = (1/9, 0, 0)", "equivalent_wavevectors": 2, "frequency_cm-1": 29, "speed_km_per_s": 4.0, "lifetime_ps": 15, "percent_of_heat": 2.3}, {"branch": 3, "at": "q = (1/9, 0, 1/7)", "equivalent_wavevectors": 4, "frequency_cm-1": 33, "speed_km_per_s": 3.4, "lifetime_ps": 12, "percent_of_heat": 2.2}, {"branch": 1, "at": "q = (1/9, 1/5, 0)", "equivalent_wavevectors": 4, "frequency_cm-1": 14, "speed_km_per_s": 2.1, "lifetime_ps": 31, "percent_of_heat": 2.0}, {"branch": 2, "at": "q = (1/9, 1/5, 1/7)", "equivalent_wavevectors": 8, "frequency_cm-1": 23, "speed_km_per_s": 2.3, "lifetime_ps": 13, "percent_of_heat": 1.8}], "heat_capacity_weighted_anharmonic_linewidth_percent_of_frequency": 4.2, "cubic_forces_at_classical_thermal_displacements_percent_of_harmonic": 16, "four_phonon_percent_of_heat_carrying_phonons_scattering": 17, "tunnelling_percent_of_conductivity": 15}, "ground_state": {"method": "r²SCAN", "program": "dft", "energy_above_hull_meV_per_atom": 0, "magnetic_order": "none"}, "notes_on_the_results": {"notes": ["The conductivity would be 20% higher without four-phonon scattering, and 1% lower in the relaxation-time approximation.", "Our own correction for the longest sound waves, which phono3py's mesh samples poorly, gives 11% of the conductivity.", "The grains' walls are taken to scatter every phonon. The conductivity in grains includes 0.18 W/(m K) of tunnelling, which was calculated again with the walls' scattering added to the modes' widths. The values by axis within one grain include tunnelling.", "Tunnelling isn't calculated again for the mean values without four-phonon scattering and with one isotope of each element, but is held at 0.18 W/(m K).", "By the fitted force constants, the lowest optical mode at Γ is 46 cm⁻¹, moving the atoms mostly along b, with 93% of its kinetic energy on Cs (64% on Cs1 and 28% on Cs2); and the lowest mode of the waves that double the cell, at the zone-boundary point q = (1, 0, 0) ≡ (0, 1, 0), is 16 cm⁻¹, moving the atoms mostly along c, with 74% of its kinetic energy on Cs (38% on Cs2 and 36% on Cs1) and 16% on O. Under 40 cm⁻¹ the fit can be off by tens of cm⁻¹, and can hide a weak instability. A mode can be low because its atoms are heavy, so these shares needn't show which atom is held most loosely.", "At 300 K its phonons are strongly damped. Heat then also shifts their frequencies, which is left out, and can change the value by a third or more.", "A separate calculation of its harmonic spectrum, by frozen waves, found no imaginary mode at its own wavevectors."]}, "run_times": {"this_property": ["Drawing of randomly displaced supercells: 2 s on 4 vCPUs (AMD EPYC).", "r²SCAN single point, 70 runs: from 8 s (48 atoms, 2×2×2 k-mesh) to 21 s (80 atoms, 2×2×2 k-mesh) on 16 vCPUs (AMD EPYC), summing to 13 min.", "r²SCAN single point, 20 runs: from 16 s (48 atoms, 4 k-points) to 29 s (80 atoms, 2 k-points) on 4 vCPUs (AMD EPYC), summing to 7.6 min.", "r²SCAN DFPT permittivity and Born charges with their ground state (16 atoms, 45 k-points, further k-points of its own for the field's response): 15 s on 16 vCPUs (AMD EPYC).", "phono3py and FourPhonon, phonon Boltzmann transport with three-phonon scattering and randomly sampled four-phonon processes, after a fit of force constants to given forces (16 atoms, 630 three-phonon q-points): 7.6 min on 16 vCPUs (AMD EPYC).", "Together these used 6.1 vCPU-hours."]}}